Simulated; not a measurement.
{"formula": "RbInS2", "space_group": "C2/c", "property": "relaxed structure and ground state", "method": {"name": "rVV10", "program": "VASP 6.6.1", "in_general": "The crystal is relaxed with density functional theory in VASP, a plane-wave PAW code, using rVV10, a nonlocal van der Waals functional, with spin. DFT starts from a learned potential's guess (PET-MAD or PET-OMat) where that lies near the starting structure, and from the starting structure too where the guess goes far. A few collinear magnetic orders are tried wherever a moment survives, and the relaxation keeps the starting symmetry unless such an order lowers it. All this is at 0 K, for perfectly ordered crystals, without zero-point energy, spin–orbit coupling or a Hubbard U. VASP gives the energies, forces and stresses, and our own optimiser moves the atoms and the cell, with the stress corrected for the finite cutoff."}, "values": {"volume_Å3_per_atom": 30.18, "density_g_per_cm3": 3.64, "formation_energy_eV_per_atom": -1.008, "band_gap_eV": 1.88, "least_direct_gap_eV": 1.88, "magnetic_order": "none"}, "structure": {"cell": {"a": 11.192, "b": 11.192, "c": 15.674, "beta": 100.29}, "sites": [["Rb", "8f", 0.0345, 0.1874, 0.3869], ["Rb", "8f", 0.216, 0.438, 0.1144], ["In", "8f", 0.1015, 0.1881, 0.6582], ["In", "8f", 0.1473, 0.4369, 0.8419], ["S", "4e", 0, 0.4266, 0.25], ["S", "4e", 0, 0.9485, 0.25], ["S", "8f", 0.0476, 0.3128, 0.9417], ["S", "8f", 0.2023, 0.0625, 0.5594], ["S", "8f", 0.239, 0.1877, 0.2498]], "relaxed_in": "rVV10", "starting_structure": "a measured one from the Crystallography Open Database", "before_relaxation": {"space_group": "C2/c", "cell": {"a": 11.065, "b": 11.064, "c": 15.58, "beta": 100.24}, "sites": [["Rb", "8f", 0.0349, 0.1875, 0.3878], ["Rb", "8f", 0.2155, 0.4381, 0.1122], ["In", "8f", 0.1018, 0.1883, 0.6598], ["In", "8f", 0.1467, 0.4367, 0.8404], ["S", "4e", 0, 0.4285, 0.25], ["S", "4e", 0, 0.9464, 0.25], ["S", "8f", 0.0467, 0.3128, 0.938], ["S", "8f", 0.2034, 0.0625, 0.5638], ["S", "8f", 0.2412, 0.1878, 0.2498]]}}, "measured": ["Measured at an unlisted temperature: a = 11.065 Å, b = 11.064 Å, c = 15.580 Å and β = 100.24° (Huang et al., Journal of Solid State Chemistry 178, 2128, 2005; COD 1535651). The relaxed volume is 2.9% larger. In the measured cell, the relaxed fractional coordinates put every atom within 0.07 Å of its measured place."], "notes_on_the_results": {"notes": ["Relaxed RbInS₂: space group C2/c, 32 atoms in the primitive cell, 30.18 Å³ per atom, 3.64 g/cm³", "Neighbours: Rb1 has 8 S (6 at 3.30 to 3.41 and 2 at 4.04 Å) and 2 Rb at 3.95 and 3.96 Å. Rb2 has 8 S (6 at 3.32 to 3.50 and 2 at 4.04 to 4.06 Å), 2 Rb at 3.95 and 3.96 Å and 2 In at 4.03 Å. In1 and In2 have 4 S at 2.50 to 2.51 Å [InS₄ tetrahedron, angles 104 to 112°]. S1, S2 and S5 have 2 In at 2.51 Å (105° apart) and 4 Rb at 3.41 to 3.50 Å. S3 and S4 have 2 In at 2.50 Å (104 to 105° apart) and 4 Rb (2 at 3.30 to 3.33 and 2 at 4.04 to 4.06 Å). The shortest In–In distance is 3.94 Å.", "Formation energy: −1.008 eV per atom, from bcc Rb (space group Im-3m), fcc In (space group Fm-3m, not its usual form) and orthorhombic S₈ (space group Fddd).", "Magnetism: no moments survive from a start with parallel spins.", "Band gap (rVV10): 1.88 eV, direct, at Γ."]}, "run_times": {"this_calculation": ["The learned potential PET-MAD, first guess at the structure, which DFT may not use (32 atoms): 13 s on 4 vCPUs (AMD EPYC).", "VASP, rVV10 single point, 2 runs (32 atoms): 4.6 min (9 k-points, spin-polarised, light settings) and 8.2 min (24 k-points) on 32 vCPUs (Intel Xeon).", "The learned potential PET-OMat, finite-difference Hessian to precondition DFT's relaxation (32 atoms): 12 s on 4 vCPUs (Intel Xeon).", "VASP, rVV10 relaxation (32 atoms, 9 k-points, 4 steps): 13 min on 32 vCPUs (Intel Xeon).", "VASP, rVV10 single point with band energies (32 atoms, 12 k-points, bands at 76 k-points): 58 min on 32 vCPUs (Intel Xeon).", "Together these used 45 vCPU-hours."]}}